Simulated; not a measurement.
{"formula": "NaCaMnBr5", "space_group": "C2/c", "property": "magnetic ground state among collinear orders", "method": {"name": "r²SCAN+U+rVV10 (U = 1.7 eV on Mn)", "program": "dft", "known_error": "On oxides and halides with a U in our tests, it told rightly whether a magnet has a net moment or is an antiferromagnet in 158 of 184, missed measured ordered moments by 0.3 μB on average, and gave an order to 10 of 11 that really have none. Its competing phases and elements may have used any of our builds. Put on one zero, their energies agreed within 0.13 meV per atom in nine of ten, but about one magnetic run in fifty ended in another state."}, "notes": ["The moments are spins alone, and a site's is that within a sphere whose radius is about 0.4 of its atom's shortest bond.", "In our tests on five chlorides and bromides, the gap in r²SCAN with a U was up to 1.5 eV too narrow."], "caution": "Some of these results are doubtful; see the notes after them.", "values": {"magnetic_order": "antiferromagnetic", "kind_of_order_is_decided_in_this_method": true, "net_moment_μB_per_formula_unit": 0.0, "site_moments_μB": {"Mn": [4.42, -4.42]}, "list_of_orders": [{"order": "the ground state's order (spins opposed in all of the Mn–Mn pairs at 5.57 Å and none at 6.68 Å)", "energy_meV_per_magnetic_atom": -0.5}, {"order": "spins opposed in half of the Mn–Mn pairs at 5.57 Å and half at 6.68 Å", "energy_meV_per_magnetic_atom": -0.5}, {"order": "spins opposed in none of the Mn–Mn pairs at 5.57 Å and all at 6.68 Å", "energy_meV_per_magnetic_atom": -0.5}, {"order": "spins opposed in half of the Mn–Mn pairs at 5.57 Å and none at 6.68 Å", "energy_meV_per_magnetic_atom": -0.4}, {"order": "parallel spins", "energy_meV_per_magnetic_atom": 0}]}, "structure": {"cell": {"a": 9.115, "b": 12.092, "c": 10.091, "beta": 113.11}, "sites": [["Na", "4e", 0, 0.3515, 0.25], ["Ca", "4a", 0, 0, 0], ["Mn", "4e", 0, 0.6808, 0.25], ["Br", "4e", 0, 0.1054, 0.25], ["Br", "8f", 0.1506, 0.2011, 0.6429], ["Br", "8f", 0.1698, 0.4451, 0.9496]], "relaxed_in": "r²SCAN+U+rVV10 (U = 1.7 eV on Mn)", "starting_structure": "a calculated one from the Alexandria database"}, "ground_state": {"method": "r²SCAN+U+rVV10", "program": "dft", "energy_above_hull_meV_per_atom": 75}, "notes_on_the_results": {"notes": ["By their coarse meshes of k-points, the list's energies can be several meV off.", "The lowest orders that were compared lie within 1 meV per magnetic atom of each other, so in this method the crystal would order only below about 10 K, if at all, unless other pairs of spins couple more strongly.", "Spins are opposed in all of the Mn–Mn pairs at 5.57 Å and in none at 6.68 Å. The spins form alternating (100) layers, 4.2 Å apart.", "This is the lowest state found from nine collinear starts. The list's distances and energies, per Mn, are from rougher runs with fewer k-points, on the structure relaxed from parallel spins. With the full k-points, and relaxed only where that promised a gain, this state lies 0.5 meV per Mn below parallel spins. Relaxing this order promised next to no gain, so its structure is the one to which the parallel start relaxed. The list leaves out further states, from −0.3 up."]}}